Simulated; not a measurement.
{"material": "amorphous SiO₂/largely crystalline HfO₂ with an oxide layer of 75% Nb and 25% Be", "family": "dipole layers between amorphous silica and largely crystalline hafnia", "design": {"dopant": "Nb", "codopant": "Be", "share": 25}, "added_cations_1e14_per_cm2": {"Be": 1.81, "Nb": 5.44}, "method": "Learned potentials made this structure. NEP89 quenched the two films, and PET-MAD relaxed them, and then, with every mass set to 25 u, melted the middle of the stack at 5000 K, held it at 3200 K for 4.5 ps, cooled it to 1400 K in 9 ps and then to 100 K, and relaxed it. r²SCAN at 500 eV (PAW, Γ point, dipole correction) then relaxed it for up to 12 steps, towards 0.12 eV/Å. Atoms tagged 0 stayed where the potentials put them, and those tagged 2 moved as one body. The undoped stacks' and crystalline oxides' values were calculated beforehand in the DFT code, with the same PAW files. A threshold shift is the vacuum step of a blank, which is the same stack with a layer of HfO₂, less this stack's.", "check_against_measurements": "This method missed its check: for six elements, differences between mean shifts were 0.32 V off, where 0.25 was allowed and predicting no change gives 0.44. That supports a large change's direction, and not its size. The other quantities are unchecked. No measured shift was compared for Be. No measured shift was compared for Nb.", "limits": "There is no silicon channel, gate metal or fixed charge, and the layer was put at the interface by hand. The potentials have no explicit long-range electrostatics. PET-MAD's energies favour large dipoles more than r²SCAN's do, so it probably exaggerates differences between layers. The slab's free faces can set its gap. The melt's height is fixed by an assumed volume for each oxide, which the added thickness mostly repeats.", "note": "This is one small glass. Its step scatters from glass to glass by 0.6 to 1.2 V, depending on the layer, so only the mean of many is a prediction. A state's shares are as the DFT code divides it among the atoms, and another division would give other shares.", "zero_of_the_shifts": "The blank only adds HfO₂ to HfO₂, which should shift nothing, yet its vacuum step lies 0.26 ± 0.05 V from that of the stack with no layer, for an unknown cause. So the zero of these shifts is unsure by about that much, and those from the blank were mostly more negative than the measured ones. This layer's mean shift is negative from the blank and positive from the stack with no layer, so the calculation doesn't show which way it moves a threshold.", "threshold_shift_of_all_cells_V": {"mean": -0.161, "standard_error": 0.064, "cells": 128, "mean_from_the_stack_with_no_layer": 0.104}, "r2SCAN": {"vacuum_step_hafnia_less_silica_eV": -1.939, "slab_gap_eV": 3.381, "highest_filled_state_shares": {"O": 0.93, "Si": 0.0, "Hf": 0.04, "Nb": 0.01, "Be": 0.02}, "lowest_empty_state_shares": {"O": 0.31, "Si": 0.0, "Hf": 0.05, "Nb": 0.63, "Be": 0.0}, "threshold_shift_V": 0.438, "largest_force_left_eV_per_angstrom": 0.094, "dopants": {"Be": {"effective_coordination_number": 3.38, "oxygen_bond_angstrom": 1.609, "share_of_its_oxygens_on_Si": 0.0, "share_of_its_oxygens_on_Hf": 0.67}, "Nb": {"effective_coordination_number": 4.28, "oxygen_bond_angstrom": 1.894, "share_of_its_oxygens_on_Si": 0.04, "share_of_its_oxygens_on_Hf": 0.75}}, "Si_O_Si_bridges": 47, "oxygens_on_one_Si": 2, "O_O_bonds": 0}, "structure_from_the_learned_potentials": {"cell_angstrom": [10.5, 10.5, 29.0], "elements": "O Si O O O O Si O O O Si O O O Si O O Si O Si O Si O O O Si O Si Si O Si Si O O O O Si O O O O O Si O O O O O Si Si Si Si O O O O O O O O Si O O Si Si Si O O Si O Si O O Hf O Hf Hf Hf Hf O Hf O Hf Hf O O Hf O Hf O Hf O Hf O O Hf O O O Hf O Hf O O O O O O O O O O Hf O O O O O O O O O O O Hf Hf Hf O Hf O O Hf O O O O Hf O Hf O Hf O O O O O O Nb Be O O Nb Nb O O Be Nb O O O O O O O O Nb O O Nb", "tags": "0101000010011010010001010111010000100011110111101101010110111110100100111122112212211212121122221111122122211221212221111222122111121211122221211111111111111111111111111", "positions_angstrom": [[2.121, 7.28, 5.064], [6.717, 9.292, 9.553], [10.264, 1.556, 7.799], [6.736, 1.411, 12.168], [2.691, 8.242, 7.554], [8.355, 8.876, 6.619], [4.831, 10.38, 5.948], [0.05, 10.174, 5.839], [5.872, 0.407, 14.438], [6.27, 8.581, 8.187], [0.687, 0.964, 6.576], [2.745, 9.272, 10.979], [1.539, 2.464, 9.622], [10.127, 7.461, 5.435], [1.553, 8.228, 11.028], [0.096, 8.623, 7.851], [5.405, 4.219, 6.214], [5.384, 5.522, 10.072], [1.073, 3.748, 7.404], [0.381, 2.865, 8.558], [3.674, 9.359, 5.37], [9.487, 3.366, 11.022], [3.021, 3.514, 5.541], [0.163, 9.045, 11.005], [0.8, 4.905, 5.08], [4.28, 3.657, 12.206], [7.411, 6.463, 13.163], [5.455, 1.156, 13.104], [0.868, 6.426, 5.648], [5.183, 4.075, 10.884], [1.425, 3.586, 5.829], [3.498, 0.993, 8.171], [4.831, 1.484, 5.474], [4.603, 10.494, 7.54], [7.217, 0.344, 9.769], [6.742, 6.724, 6.457], [9.913, 8.779, 6.389], [4.023, 2.496, 7.773], [3.675, 0.751, 9.739], [2.153, 4.868, 10.622], [8.411, 9.867, 11.96], [8.513, 4.465, 11.684], [6.857, 8.356, 6.701], [4.187, 6.488, 10.613], [1.999, 7.1, 12.122], [9.765, 3.675, 9.428], [6.824, 6.093, 10.566], [1.055, 6.288, 7.267], [2.967, 5.936, 11.547], [7.967, 5.989, 11.716], [1.317, 7.613, 8.157], [9.114, 8.614, 11.14], [0.813, 2.128, 5.426], [5.536, 7.873, 15.802], [2.126, 0.716, 7.318], [4.376, 0.331, 12.253], [3.034, 2.713, 11.76], [6.137, 9.443, 5.705], [8.968, 1.85, 11.062], [1.478, 7.311, 9.693], [4.078, 10.133, 10.842], [0.403, 3.362, 11.814], [4.036, 5.362, 16.655], [5.452, 5.758, 6.828], [7.839, 0.738, 11.234], [3.242, 7.932, 6.036], [4.287, 6.706, 6.221], [5.375, 9.216, 10.474], [4.372, 2.923, 6.23], [5.309, 5.519, 8.434], [1.786, 3.332, 10.974], [8.104, 8.497, 9.874], [4.288, 4.163, 20.234], [8.029, 5.851, 18.43], [2.532, 3.374, 21.914], [4.282, 4.788, 22.4], [6.06, 8.558, 19.758], [5.604, 4.027, 16.296], [4.282, 10.035, 22.414], [6.036, 5.9, 22.12], [7.754, 0.623, 18.627], [9.531, 3.37, 21.918], [0.782, 4.785, 22.4], [2.367, 8.699, 19.801], [7.72, 7.297, 19.824], [2.532, 0.648, 22.118], [0.829, 5.915, 18.611], [4.281, 8.661, 23.886], [9.6, 3.229, 19.802], [7.778, 3.412, 23.873], [2.52, 10.161, 16.079], [0.352, 10.095, 16.202], [9.533, 2.119, 23.502], [2.531, 8.622, 21.93], [4.278, 3.416, 23.871], [0.783, 10.034, 22.414], [1.521, 1.84, 16.993], [7.804, 4.607, 20.226], [9.204, 1.08, 14.371], [0.599, 0.614, 18.346], [7.863, 8.69, 15.126], [7.784, 4.786, 22.404], [0.781, 6.22, 23.931], [7.893, 2.094, 20.064], [4.282, 0.977, 23.931], [6.029, 3.376, 21.916], [6.029, 8.623, 21.931], [4.396, 2.497, 16.365], [3.515, 1.838, 18.991], [0.782, 0.976, 23.932], [0.785, 3.414, 23.871], [2.165, 4.14, 18.263], [2.532, 7.367, 23.51], [4.947, 2.726, 13.387], [7.787, 6.22, 23.934], [9.532, 0.643, 22.123], [6.034, 0.648, 22.12], [7.839, 6.07, 16.389], [0.777, 7.385, 20.107], [6.568, 9.534, 18.096], [0.752, 9.914, 20.283], [9.533, 5.898, 22.116], [9.53, 8.619, 21.929], [4.282, 6.221, 23.93], [6.189, 3.311, 19.762], [7.78, 10.033, 22.416], [6.032, 2.124, 23.501], [0.777, 4.603, 20.305], [9.517, 8.441, 19.812], [2.958, 8.225, 15.903], [1.088, 5.55, 16.602], [2.533, 2.124, 23.5], [2.148, 9.856, 18.163], [2.531, 5.9, 22.115], [4.419, 0.004, 16.913], [0.818, 2.083, 19.778], [6.166, 9.848, 16.064], [7.782, 0.974, 23.936], [9.534, 7.366, 23.51], [0.782, 8.661, 23.886], [6.034, 7.369, 23.511], [5.269, 7.248, 18.457], [7.777, 8.66, 23.887], [7.717, 9.835, 20.325], [5.975, 1.792, 18.416], [9.339, 1.973, 17.9], [10.199, 3.406, 15.581], [9.527, 9.725, 14.878], [4.549, 1.444, 17.655], [2.622, 7.101, 18.485], [2.984, 0.861, 14.681], [1.439, 3.731, 16.295], [6.936, 6.772, 14.969], [7.799, 0.54, 16.511], [6.394, 4.492, 18.098], [3.445, 2.239, 15.072], [3.957, 7.102, 17.06], [9.454, 9.931, 18.472], [2.552, 3.534, 14.905], [5.784, 5.332, 14.812], [4.259, 9.431, 20.251], [3.671, 5.071, 12.748], [9.183, 7.05, 11.567], [10.456, 8.867, 13.728], [9.611, 4.597, 18.346], [8.815, 2.174, 15.868], [7.333, 3.157, 15.6], [9.668, 7.107, 18.235], [2.614, 3.169, 19.778]]}, "structure_after_r2SCAN": {"cell_angstrom": [10.5, 10.5, 29.0], "elements": "O Si O O O O Si O O O Si O O O Si O O Si O Si O Si O O O Si O Si Si O Si Si O O O O Si O O O O O Si O O O O O Si Si Si Si O O O O O O O O Si O O Si Si Si O O Si O Si O O Hf O Hf Hf Hf Hf O Hf O Hf Hf O O Hf O Hf O Hf O Hf O O Hf O O O Hf O Hf O O O O O O O O O O Hf O O O O O O O O O O O Hf Hf Hf O Hf O O Hf O O O O Hf O Hf O Hf O O O O O O Nb Be O O Nb Nb O O Be Nb O O O O O O O O Nb O O Nb", "tags": "0101000010011010010001010111010000100011110111101101010110111110100100111122112212211212121122221111122122211221212221111222122111121211122221211111111111111111111111111", "positions_angstrom": [[2.121, 7.28, 5.064], [6.597, 9.223, 9.614], [10.264, 1.556, 7.799], [6.73, 1.33, 12.417], [2.691, 8.242, 7.554], [8.355, 8.876, 6.619], [4.831, 10.38, 5.948], [0.05, 10.174, 5.839], [5.524, 0.31, 14.573], [6.27, 8.581, 8.187], [0.687, 0.964, 6.576], [2.601, 9.302, 11.067], [1.517, 2.438, 9.627], [10.127, 7.461, 5.435], [1.471, 8.188, 11.07], [0.096, 8.623, 7.851], [5.405, 4.219, 6.214], [5.282, 5.452, 10.076], [1.073, 3.748, 7.404], [0.381, 2.865, 8.558], [3.674, 9.359, 5.37], [9.39, 3.291, 11.005], [3.021, 3.514, 5.541], [0.034, 8.903, 11.129], [0.8, 4.905, 5.08], [4.185, 3.584, 12.216], [7.201, 6.133, 13.337], [5.344, 1.098, 13.199], [0.868, 6.426, 5.648], [5.065, 3.99, 10.868], [1.425, 3.586, 5.829], [3.498, 0.993, 8.171], [4.831, 1.484, 5.474], [4.603, 10.494, 7.54], [7.0, 0.284, 9.925], [6.742, 6.724, 6.457], [9.913, 8.779, 6.389], [4.023, 2.496, 7.773], [3.624, 0.702, 9.735], [1.967, 4.812, 10.703], [8.312, 9.823, 12.05], [8.434, 4.396, 11.68], [6.857, 8.356, 6.701], [4.048, 6.384, 10.585], [1.934, 7.06, 12.15], [9.742, 3.642, 9.436], [6.673, 6.034, 10.684], [1.055, 6.288, 7.267], [2.853, 5.864, 11.565], [7.794, 5.87, 11.847], [1.317, 7.613, 8.157], [8.971, 8.54, 11.258], [0.813, 2.128, 5.426], [5.083, 7.676, 15.89], [2.126, 0.716, 7.318], [4.355, 0.293, 12.232], [2.926, 2.647, 11.803], [6.137, 9.443, 5.705], [8.801, 1.803, 11.012], [1.453, 7.324, 9.701], [3.978, 10.081, 10.848], [0.281, 3.197, 11.835], [3.57, 5.169, 16.727], [5.452, 5.758, 6.828], [7.716, 0.685, 11.341], [3.242, 7.932, 6.036], [4.287, 6.706, 6.221], [5.204, 9.074, 10.453], [4.372, 2.923, 6.23], [5.309, 5.519, 8.434], [1.674, 3.251, 11.02], [7.993, 8.452, 9.966], [3.794, 3.926, 20.403], [7.521, 5.593, 18.597], [2.033, 3.087, 22.066], [3.783, 4.502, 22.552], [5.565, 8.327, 19.882], [5.17, 3.869, 16.389], [3.783, 9.749, 22.565], [5.537, 5.614, 22.271], [7.281, 0.37, 18.782], [9.032, 3.084, 22.07], [0.283, 4.499, 22.552], [1.883, 8.431, 19.933], [7.208, 7.049, 19.964], [2.033, 0.362, 22.269], [0.342, 5.665, 18.737], [3.782, 8.375, 24.037], [9.118, 2.973, 19.943], [7.279, 3.126, 24.024], [2.058, 10.014, 16.21], [-0.12, 9.901, 16.398], [9.034, 1.833, 23.654], [2.032, 8.336, 22.082], [3.78, 3.13, 24.022], [0.284, 9.747, 22.565], [1.13, 1.572, 17.123], [7.304, 4.348, 20.376], [8.775, 0.858, 14.545], [0.135, 0.347, 18.502], [7.411, 8.486, 15.226], [7.285, 4.499, 22.555], [0.283, 5.934, 24.082], [7.409, 1.849, 20.21], [3.784, 0.69, 24.082], [5.53, 3.089, 22.068], [5.531, 8.337, 22.082], [3.982, 2.316, 16.481], [3.059, 1.629, 19.127], [0.284, 0.689, 24.084], [0.286, 3.128, 24.022], [1.684, 3.898, 18.404], [2.033, 7.08, 23.661], [4.845, 2.673, 13.409], [7.289, 5.933, 24.085], [9.033, 0.356, 22.274], [5.535, 0.362, 22.271], [7.288, 5.864, 16.565], [0.288, 7.118, 20.242], [6.072, 9.311, 18.217], [0.266, 9.641, 20.429], [9.034, 5.612, 22.267], [9.031, 8.333, 22.08], [3.783, 5.935, 24.081], [5.692, 3.056, 19.906], [7.282, 9.747, 22.567], [5.534, 1.837, 23.652], [0.292, 4.339, 20.448], [9.027, 8.174, 19.959], [2.472, 8.057, 16.051], [0.634, 5.298, 16.726], [2.034, 1.838, 23.651], [1.699, 9.618, 18.32], [2.032, 5.614, 22.266], [3.965, -0.174, 17.016], [0.349, 1.828, 19.926], [5.709, 9.65, 16.17], [7.284, 0.688, 24.087], [9.035, 7.08, 23.661], [0.283, 8.375, 24.037], [5.535, 7.082, 23.663], [4.768, 7.044, 18.567], [7.278, 8.374, 24.038], [7.218, 9.582, 20.467], [5.506, 1.535, 18.571], [8.889, 1.72, 18.069], [9.782, 3.135, 15.775], [9.096, 9.51, 15.043], [4.111, 1.25, 17.776], [2.132, 6.857, 18.596], [2.562, 0.654, 14.779], [1.039, 3.492, 16.423], [6.52, 6.562, 15.065], [7.363, 0.299, 16.667], [5.883, 4.248, 18.248], [3.006, 2.017, 15.223], [3.479, 6.91, 17.151], [8.981, 9.671, 18.634], [2.134, 3.313, 15.009], [5.334, 5.17, 14.888], [3.764, 9.163, 20.408], [3.577, 5.002, 12.752], [8.933, 7.015, 11.782], [10.085, 8.684, 13.924], [9.109, 4.346, 18.493], [8.374, 1.941, 16.042], [6.908, 2.959, 15.787], [9.167, 6.847, 18.386], [2.124, 2.926, 19.93]]}, "run_times": ["melt and quench of 2 cells with the learned potential PET-MAD, 64 runs (169 atoms): 3,645 to 6,798 s each on 4 vCPUs (AMD EPYC).", "r²SCAN relaxation, 128 runs (169 atoms): 113 to 1,267 s each on 16 vCPUs (AMD EPYC, Intel Xeon).", "HSE06 single point, 4 runs (169 atoms): 490 to 841 s each on 16 vCPUs (AMD EPYC, Intel Xeon)."]}